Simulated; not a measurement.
{"formula": "CeB4O6(OH)2Cl", "space_group": "Cc", "property": "magnetic ordering temperature, exchange couplings and magnons", "method": {"name": "r²SCAN+U (U = 1 eV on Ce) fit to collinear orders' energies, with a classical Monte Carlo", "program": "The DFT code and UppASD 6.0.2", "known_error": "Our tests had too few crystals with such spins to give its error."}, "notes": ["These values belong to the calculated collinear order, which may well not be the real one, and another order would have others.", "The couplings are from the energies of collinear orders, with the relaxed crystal held. 15 runs were made, in cells of up to 64 atoms. The k-meshes have 12 to 24 points.", "The Curie–Weiss temperature is much rougher than an ordering temperature, and can have the wrong sign where couplings compete.", "With the same couplings, quantum spins S would have mean-field and Curie–Weiss temperatures (S + 1)/S times as large as these classical ones.", "With a U the couplings and magnons may still be too strong. Classical spins order too low, which can hide that in the temperature.", "The remaining notes are on the crystal's structure and ground state.", "In our tests on UO₂, CeO₂ and CeF₃, the gap in r²SCAN+U was about 1 to 3 eV too narrow (against the measured gaps in Chen and Kaltsoyannis, J. Phys. Chem. C 126, 11426, 2022; Lukens et al., Chemical Science, 2023; and Itoh et al., Journal of Luminescence, 2009).", "r²SCAN+U can choose the wrong magnetic order, or give one to a crystal that really has none."], "caution": "The crystal's structure or ground state is in some doubt; see the notes after the results.", "values": {"curie_temperature_K": null}, "structure": {"cell": {"a": 6.514, "b": 11.227, "c": 9.753, "beta": 105.06}, "sites": [["Ce", "4a", 0, 0.2058, 0], ["H", "4a", 0.0647, -0.008, 0.1945], ["H", "4a", 0.198, 0.2072, 0.657], ["B", "4a", 0.1538, 0.0955, 0.3708], ["B", "4a", 0.3134, 0.4459, 0.9194], ["B", "4a", 0.3996, 0.2435, 0.8476], ["B", "4a", 0.4702, 0.0333, 0.9374], ["O", "4a", 0.0162, 0.0161, 0.4306], ["O", "4a", 0.1102, 0.0736, 0.2161], ["O", "4a", 0.1159, 0.2179, 0.3995], ["O", "4a", 0.1872, 0.4631, 0.4506], ["O", "4a", 0.2457, 0.3346, 0.8773], ["O", "4a", 0.3487, 0.2233, 0.6936], ["O", "4a", 0.3534, 0.1352, 0.9205], ["O", "4a", 0.3786, 0.0748, 0.442], ["Cl", "4a", 0.3639, 0.3243, 0.193]], "relaxed_in": "r²SCAN+U (U = 1 eV on Ce)", "starting_structure": "a measured one from the Crystallography Open Database"}, "ground_state": {"method": "r²SCAN+U", "program": "dft", "energy_above_hull_meV_per_atom": 0, "magnetic_order": "ferromagnetic", "kind_of_order_is_decided_in_this_method": false}, "notes_on_the_results": {"notes": ["Because of the f moments of Ce, none of the figures below is given as a value.", "They are fitted to E = −Σ J e·e over pairs of unit vectors, so a positive J favours parallel spins. There are 7 couplings, out to 8.2 Å, which take in those of longer bonds. Of the couplings, 1 is too small to tell from none, and taken as none. The fit misses the energies by 0.00 meV per spin, where those energies span 0.03 meV per spin. The spins are Ce 1.0 μB, by the orders' net moments. Spin–orbit coupling is left out, and the functional describes the f moments of Ce badly, so what follows may be far from the truth.", "The chief couplings in meV, each with the first atom's number of such neighbours: Ce–Ce +0.01 (2 at 5.21 Å), 0.00 (2 at 6.49 Å), 0.00 (2 at 6.51 Å), 0.00 (2 at 6.60 Å), 0.00 (2 at 6.72 Å), 0.00 (2 at 8.21 Å).", "All of one atom's couplings add up to: Ce +0.03 meV.", "In the model this order is stable against every small turn, so no spiral, canting or other order lies lower.", "In a classical Monte Carlo (UppASD) it orders at 0.08 K, against 0.13 K in mean field. The Curie–Weiss temperature is +0.13 K.", "Magnons, by UppASD's linear spin-wave theory without anisotropy: their band is 0.13 meV wide, and the stiffness D of ħω = Dq² is 0.25 meV Å², the geometric mean of three principal values that run from 0.11 to 0.76. That is an exchange stiffness A of 0.00 pJ/m.", "The remaining notes are on the crystal's structure and ground state.", "The magnetic order is undecided, since the lowest states are too close to rank with confidence."]}, "run_times": {"this_property": ["r²SCAN+U single point, 15 runs (spin-polarised): from 33 s (32 atoms, 24 k-points) to 3.5 min (64 atoms, 18 k-points) on 16 vCPUs (AMD EPYC), summing to 30 min.", "UppASD, classical Heisenberg Monte Carlo temperature scan with the model's ground state and spin waves (2 spins and 12 couplings per cell, supercells of some thousands of spins): 25 s on 16 vCPUs (AMD EPYC).", "Together these used 8.1 vCPU-hours."]}}